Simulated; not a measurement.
{"formula": "Nb9VO25", "space_group": "I-4", "property": "surface energy and band edges", "of": {"face": "(1 0 1)", "terminations": ["O, with O at 0.41 Å, O at 0.59 Å and NbO at 0.75 Å beneath it as cut", "O, with O at 0.41 Å, O at 0.55 Å and Nb at 0.68 Å beneath it as cut"]}, "method": {"name": "r²SCAN on a slab", "program": "dft"}, "notes": ["The cut isn't flat, but goes round some atoms.", "The cut breaks 7.8 Nb–O (1.91 to 2.02 Å) bonds per nm², for the two new faces together.", "The slab's two sides differ, so its energy and stress are their means, and any pair of numbers is in the order of the terminations.", "The slab is bare and stoichiometric. A learned potential (PET-OMat) chose its cut.", "The remaining notes are on the crystal's structure and ground state.", "In our tests on thirteen oxides of pentavalent V, the gap in r²SCAN was from 13% narrower than the measured one to 30% wider, and more often wider."], "caution": "Some of these results are doubtful; see the notes after them.", "values": {"mean_surface_energy_J_per_m2": null, "ionisation_energy_eV": null, "electron_affinity_eV": null}, "structure": {"cell": {"a": 15.79, "c": 3.818}, "sites": [["Nb", "2a", 0, 0, 0], ["Nb", "8g", 0.106, 0.2183, 0.0002], ["Nb", "8g", 0.1161, 0.6752, 0.992], ["V", "2c", 0, 0.5, 0.25], ["O", "2b", 0, 0, 0.5], ["O", "8g", 0.012, 0.7204, 0.9924], ["O", "8g", 0.0515, 0.116, 0.0013], ["O", "8g", 0.055, 0.4271, 0.4894], ["O", "8g", 0.112, 0.2513, 0.4979], ["O", "8g", 0.1473, 0.6584, 0.5012], ["O", "8g", 0.1764, 0.783, 0.0076]], "relaxed_in": "r²SCAN", "starting_structure": "a calculated one from the Materials Project", "slab": {"atoms": 175, "thickness_A": 18.6, "surface_cell": {"a": 11.33, "b": 11.33, "gamma": 88.4}}}, "ground_state": {"method": "r²SCAN", "program": "dft", "energy_above_hull_meV_per_atom": 0, "magnetic_order": "none"}, "notes_on_the_results": {"notes": ["As cut, the slab has an electric field inside, from a polar cut or from charge that passes between its sides, and it wasn't relaxed. Another termination of this face needn't have one. Such a field tilts a slab's levels, and makes its energy depend on its thickness. So its figures are unreliable, and none is given as a value."], "on_the_method": {"known_error": "None applies, since it gives no value."}}, "run_times": {"this_property": ["The learned potential PET-OMat, first guess at the structure, which DFT may not use (35 atoms): 14 s on 4 vCPUs (AMD EPYC).", "The learned potential PET-OMat, screening and relaxations of candidate slabs, 7 runs: from 11 s (at most 128 atoms) to 7.9 min (at most 200 atoms, 5 faces) on 16 vCPUs, summing to 33 min.", "r²SCAN relaxation in a fixed cell, 7 runs (cell with vacuum): from 53 s (70 atoms, 10 k-points, 8 steps) to 17 min (175 atoms, 20 k-points, 14 steps) on 16 vCPUs (AMD EPYC), summing to 31 min.", "r²SCAN single point, 21 runs: from 15 s (70 atoms, 4 k-points, cell with vacuum) to 11 min (175 atoms, 25 k-points, cell with vacuum) on 16 vCPUs (AMD EPYC), summing to 53 min.", "r²SCAN single point, 4 runs (35 atoms): from 44 s (28 k-points) to 72 s (48 k-points) on 4 vCPUs (AMD EPYC), summing to 3.9 min.", "r²SCAN single point, 2 runs (210 atoms, 25 k-points, cell with vacuum): 9.2 to 10 min each on 32 vCPUs (AMD EPYC).", "r²SCAN single point with band energies, 2 runs (105 atoms, 12 k-points, bands at 21 k-points, cell with vacuum): 2.8 to 3.5 min each on 16 vCPUs (AMD EPYC).", "r²SCAN single point with band energies (35 atoms, 24 k-points, bands at 1 k-point): 25 s on 4 vCPUs (AMD EPYC).", "HSE06 single point with band energies (35 atoms, 24 k-points, bands at 3 k-points): 2.2 min on 16 vCPUs (Intel Xeon).", "HSE06 single point, 3 runs (cell with vacuum): from 1.8 min (70 atoms, 4 k-points) to 11 min (105 atoms, 6 k-points) on 16 vCPUs (AMD EPYC), summing to 15 min.", "Together these used 48 vCPU-hours.", "These runs were for 8 cuts of its faces together."]}}